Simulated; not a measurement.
{"formula": "Sr2BiScO6", "space_group": "R-3", "property": "spin–orbit splittings at the band edges", "method": {"name": "r²SCAN with spin–orbit coupling", "program": "dft", "known_error": "In our tests on 11 semiconductors with no atom heavier than tellurium, r²SCAN's split-off energies were typically 5% under the measured ones (in Carrier and Wei, arXiv:cond-mat/0403409), while its gaps are usually too narrow, and its spin splittings have had only one test against measurement (Sakano et al., arXiv:1205.3005)."}, "notes": ["The bands, and so the gap, were made self-consistent with spin–orbit coupling, with no atom moved.", "The crystal has an inversion, which with time reversal keeps every level twofold, so no band's spins are split.", "Coordinates of k are in the reciprocal axes of the conventional cell.", "The remaining notes are on the crystal's structure and ground state.", "The gap in r²SCAN is typically 20 to 30% too narrow, by our tests."], "values": {"r²SCAN_gap_without_the_coupling_eV": 2.71, "r²SCAN_gap_with_the_coupling_eV": 2.75, "valence_top_at": "near k = (0, 0.42, 0.77)", "conduction_bottom_at": "zone-boundary point k = (0, 0.5, 1)", "valence_spin_splitting_meV": 0, "valence_spin_splitting_coefficient_α_eV_Å": 0, "conduction_spin_splitting_meV": 0, "conduction_spin_splitting_coefficient_α_eV_Å": 0}, "structure": {"cell": {"a": 5.833, "c": 14.091}, "sites": [["Sr", "6c", 0, 0, 0.2496], ["Bi", "3a", 0, 0, 0], ["Sc", "3b", 0, 0, 0.5], ["O", "18f", -0.0012, 0.4322, 0.2496]], "relaxed_in": "r²SCAN", "starting_structure": "a calculated one from the Alexandria database"}, "ground_state": {"method": "r²SCAN", "program": "dft", "energy_above_hull_meV_per_atom": 8, "magnetic_order": "none"}, "notes_on_the_results": {"notes": ["Without the coupling, neither edge is a threefold level that lies clear of the other bands, so no split-off energy is given.", "The remaining notes are on the crystal's structure and ground state.", "The crystal lies 8 meV per atom above another structure of this formula, one from Alexandria in space group P2_1/c."]}, "run_times": {"this_property": ["r²SCAN+SOC single point with band energies (10 atoms, 4×4×4 k-mesh, with a search for the band edges over many further k-points): 9 s on 16 vCPUs (AMD EPYC)."]}}